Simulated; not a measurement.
{"formula": "KCdNpBr6", "space_group": "P-31c", "property": "orbital make-up of the electronic states", "method": {"name": "r²SCAN+U (U = 1 eV on Np), with Löwdin's projections of the states", "program": "dft", "known_error": "We haven't tested it with a U on an f shell, and without a U another choice of orbitals often changes a share by 10 to 60% of itself, and typically moves a centre by 0.1 eV, or by 0.3 for an early metal's d and 0.7 for a metal's p."}, "notes": ["The DFT code projects the states on free atoms' orbitals, made orthogonal by Löwdin's method, and our own script averages over energy, so counts and shares are approximate.", "A shell's centre is the mean energy of the middle 80% of its filled states, over all its element's atoms, and its marks are the means around their 10% and 90% points. Its count includes its share of the bonds, so a formally empty shell has one too.", "In our tests against measurement (in arXiv:1505.05245 and arXiv:2007.11150), r²SCAN put the d states of Zn and Cd 1.6 to 3.2 eV too high.", "Energies are from the valence-band top, and states are counted down to −12 eV, or −17 for K 3p, Cd 4d, Np 6d and Br 4p. A shell may have gaps between its marks, so its centre is a mean and needn't be a level. Weight in a distant band can pull a mark far out, and the centre too.", "The U lowers the filled states of the shell that it acts on and raises the empty ones, so these figures depend on its size.", "In reality the 5f states of Np are much changed by spin–orbit coupling and by correlation, which are left out, so their figures are only a rough guide.", "The shares of the highest filled and the lowest empty state are means over any states that are degenerate with them. Those within 0.3 eV can differ, since a flatter band nearby can outweigh that state.", "The rest of the states lies in shells that aren't named, such as most elements' outer s, or in no orbital, as between the atoms. At the lowest empty state it is so large that the named shells are a poor description. Most metals' empty p shells aren't projected on, so their neighbours' counts and shares take in part of that weight.", "The d shell of Np is wide enough to take in part of the neighbours' states, so its weight in the filled states can be too high.", "These states are calculated without spin–orbit coupling, which would split Br 4p.", "The remaining notes are on the crystal's structure and ground state.", "The ground state's moments on neptunium are the spins alone, without the orbital moments that spin–orbit coupling brings. The real moments on neptunium, and their order, may be quite different, or they may vanish.", "With spin–orbit coupling a gap in r²SCAN+U is usually too narrow, so it needn't be nearer the real one than the gap without.", "r²SCAN+U can choose the wrong magnetic order, or give one to a crystal that really has none."], "caution": "The crystal's structure or ground state is in some doubt; see the notes after the results.", "structure": {"cell": {"a": 7.365, "c": 14.178}, "sites": [["K", "2b", 0, 0, 0], ["Cd", "2c", "1/3", "2/3", 0.25], ["Np", "2d", "2/3", "1/3", 0.25], ["Br", "12i", 0.0126, 0.3721, 0.1351]], "relaxed_in": "r²SCAN+U (U = 1 eV on Np)", "starting_structure": "a calculated one from the Alexandria database"}, "values": {"filled_shells": {"K 3p": {"electrons_per_atom": 6.0, "centre_eV": -13.17, "lower_mark_eV": -13.2, "upper_mark_eV": -13.1}, "Cd 4d": {"electrons_per_atom": 10.0, "centre_eV": -8.15, "lower_mark_eV": -8.2, "upper_mark_eV": -8.1}, "Np 6d": {"electrons_per_atom": 1.7, "centre_eV": null, "lower_mark_eV": null, "upper_mark_eV": -2.1}, "Np 5f": {"electrons_per_atom": 4.2, "centre_eV": -0.33, "lower_mark_eV": -1.8, "upper_mark_eV": -0.1}, "Br 4p": {"electrons_per_atom": 5.5, "centre_eV": -2.37, "lower_mark_eV": -3.6, "upper_mark_eV": -1.6}}, "shares_within_0.3_eV_of_the_valence_band_top_percent": {"Np 5f": 88, "Br 4p": 11, "the rest": 1}, "shares_within_0.3_eV_of_the_conduction_band_bottom_percent": {"Np 5f": 72, "Np 6d": 7, "Br 4p": 4, "the rest": 17}, "shares_of_the_highest_filled_state_percent": {"Np 5f": 81, "Br 4p": 18, "the rest": 1}, "shares_of_the_lowest_empty_state_percent": {"Np 6d": 15, "Br 4p": 10, "Np 5f": 6, "the rest": 69}, "other_spins_edge_below_the_valence_band_top_eV": 1.46, "other_spins_edge_above_the_conduction_band_bottom_eV": 0.11, "top_and_bottom_have_opposite_spins": false}, "ground_state": {"method": "r²SCAN+U", "program": "dft", "energy_above_hull_meV_per_atom": 34, "magnetic_order": "ferromagnetic", "kind_of_order_is_decided_in_this_method": false}, "notes_on_the_results": {"notes": ["Part of Np 6d lies far down, among the s bands, which pull its lower mark down to −14.7 eV, and can pull its centre too, which comes out at −4.55 eV, so neither is given as a value.", "The highest energy at which K 3p holds most of the states is −13.14 eV, and the next band begins 4.90 eV above that.", "The remaining notes are on the crystal's structure and ground state.", "The magnetic order is undecided, since the lowest states are too close to rank with confidence. The spins lie 7.3 Å or more apart and hardly couple, so they would be paramagnetic at all but the lowest temperatures.", "An order of the f orbitals strains the crystal by up to 0.8% and shifts atoms by up to 0.04 Å, which is averaged out in the structure that is given.", "The electrons with a U may settle in several states, and this is the lowest that a search found in this cell."]}, "run_times": {"this_property": ["r²SCAN+U single point with density of states (18 atoms, 48 k-points, 324-point k-mesh for the density of states, spin-polarised): 3.8 min on 16 vCPUs (Intel Xeon)."]}}